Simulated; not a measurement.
{"formula": "Na2CoGeO4", "space_group": "Pmn2_1", "property": "magnetic ground state among collinear orders", "method": {"name": "r²SCAN+U (U = 2.3 eV on Co)", "program": "dft", "known_error": "On oxides and halides with a U in our tests, it told rightly whether a magnet has a net moment or is an antiferromagnet in 158 of 184, missed measured ordered moments by 0.3 μB on average, and gave an order to 10 of 11 that really have none. Its competing phases and elements may have used one too. Put on one zero, their energies agreed within 0.13 meV per atom in nine of ten, but about one magnetic run in fifty ended in another state."}, "notes": ["The moments are spins alone, and a site's is that within a sphere whose radius is about 0.4 of its atom's shortest bond.", "A label such as O1 counts that element's sites, in the structure's order.", "A real form can lie above another if it is made at high pressure or temperature. DFT can also misrank two forms, as r²SCAN puts rutile above anatase, and hcp Co above bcc.", "In our tests on oxides, the gap in r²SCAN with a U missed measured ones by 0.5 eV on average, and was about as often too wide as too narrow."], "caution": "Some of these results are doubtful; see the notes after them.", "values": {"magnetic_order": "antiferromagnetic", "kind_of_order_is_decided_in_this_method": true, "net_moment_μB_per_formula_unit": 0.0, "site_moments_μB": {"Co": [2.49, -2.49], "O1": [0.04, -0.04], "O2": [0.04, -0.04], "O3": [0.03, -0.03]}, "list_of_orders": [{"order": "the ground state's order (spins opposed in half of the Co–Co pairs at 4.55 Å, all at 5.35 Å, none at 6.22 Å and all at 6.39 Å)", "energy_meV_per_magnetic_atom": -1.3}, {"order": "spins opposed in half of the Co–Co pairs at 4.55 Å, all at 5.35 Å, all at 6.22 Å and all at 6.39 Å", "energy_meV_per_magnetic_atom": -1.2}, {"order": "spins opposed in half of the Co–Co pairs at 4.55 Å, none at 5.35 Å, none at 6.22 Å and all at 6.39 Å", "energy_meV_per_magnetic_atom": -1.1}, {"order": "spins opposed in half of the Co–Co pairs at 4.55 Å, none at 5.35 Å, all at 6.22 Å and all at 6.39 Å", "energy_meV_per_magnetic_atom": -1.1}, {"order": "parallel spins", "energy_meV_per_magnetic_atom": 0}, {"order": "spins opposed in all of the Co–Co pairs at 4.55 Å, none at 5.35 Å, none at 6.22 Å and none at 6.39 Å", "energy_meV_per_magnetic_atom": 0.1}]}, "structure": {"cell": {"a": 6.395, "b": 6.217, "c": 5.347}, "sites": [["Na", "4b", 0.2466, 0.1638, 0], ["Co", "2a", 0, 0.353, 0.491], ["Ge", "2a", 0, 0.655, 0.9861], ["O", "2a", 0, 0.3991, 0.1241], ["O", "2a", 0, 0.6313, 0.6589], ["O", "4b", 0.2285, 0.8018, 0.0692]], "relaxed_in": "r²SCAN+U (U = 2.3 eV on Co)", "starting_structure": "a calculated one from the Materials Project"}, "ground_state": {"method": "r²SCAN+U", "program": "dft", "energy_above_hull_meV_per_atom": 28}, "notes_on_the_results": {"notes": ["By their coarse meshes of k-points, the list's energies can be several meV off.", "The crystal lies 28 meV per atom above another structure of this formula, a measured one (COD 1530341) in space group Pc.", "Spins are opposed in half of the Co–Co pairs at 4.55 Å and in all at 5.35 Å. The spins form alternating (101) layers, 4.1 Å apart.", "This is the lowest state found from 11 collinear starts. The list's distances and energies, per Co, are from rougher runs with fewer k-points, on the structure relaxed from parallel spins. With the full k-points, and relaxed only where that promised a gain, this state lies 1.3 meV per Co below parallel spins. Relaxing this order promised next to no gain, so its structure is the one to which the parallel start relaxed. The list leaves out further states, from −0.1 up.", "The electrons with a U may settle in several states, and this is the lowest that a search found in this cell."]}}